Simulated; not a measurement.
{"formula": "Cs3RbMn2I8", "space_group": "P-3m1", "property": "orbital make-up of the electronic states", "method": {"name": "r²SCAN+U+rVV10 (U = 1.7 eV on Mn), with Löwdin's projections of the states", "program": "our DFT code", "known_error": "In our tests on eleven compounds of Cr to Ni, VASP's U, which acts on other orbitals than our DFT code's, gave the d states 1 to 9 points more of the valence edge, in one made the lowest empty state another band's, and moved the d states' centre up by up to 0.4 eV and the anion's p down by up to 0.6 in the five where those were compared, while another choice of orbitals often changes a share by 10 to 60% of itself."}, "notes": ["Our DFT code projects the states on free atoms' orbitals, made orthogonal by Löwdin's method, and our own script averages over energy, so counts and shares are approximate.", "A shell's centre is the mean energy of the middle 80% of its filled states, over all its element's atoms, and its marks are the means around their 10% and 90% points. Its count includes its share of the bonds, so a formally empty shell has one too.", "Energies are from the valence-band top, and states are counted down to −12 eV, or −17 for Cs 5p, Rb 4p and I 5p. A shell may have gaps between its marks, so its centre is a mean and needn't be a level. Weight in a distant band can pull a mark far out, and the centre too.", "The U lowers the filled states of the shell that it acts on and raises the empty ones, so these figures depend on its size.", "The shares of the highest filled and the lowest empty state are means over any states that are degenerate with them. Those within 0.3 eV can differ, since a flatter band nearby can outweigh that state.", "The rest of the states lies in shells that aren't named, such as most elements' outer s, or in no orbital, as between the atoms. At the lowest empty state it is so large that the named shells are a poor description. Most metals' empty p shells aren't projected on, so their neighbours' counts and shares take in part of that weight.", "The empty d shell of Cs isn't projected on, so the other atoms' shares take in part of that weight.", "These states are calculated without spin–orbit coupling, which would split Cs 5p, I 5p and Rb 4p.", "The remaining notes are on the crystal's structure and ground state.", "In our tests on five chlorides and bromides, the gap in r²SCAN with a U was up to 1.5 eV too narrow.", "With spin–orbit coupling a gap in r²SCAN+U+rVV10 is usually too narrow, so it needn't be nearer the real one than the gap without.", "r²SCAN+U+rVV10 can choose the wrong magnetic order, or give one to a crystal that really has none."], "caution": "The crystal's structure or ground state is in some doubt; see the notes after the results.", "structure": {"cell": {"a": 8.604, "c": 10.833}, "sites": [["Cs", "1a", 0, 0, 0], ["Cs", "2d", "1/3", "2/3", 0.4013], ["Rb", "1b", 0, 0, 0.5], ["Mn", "2d", "1/3", "2/3", 0.8192], ["I", "2d", "1/3", "2/3", 0.0629], ["I", "6i", 0.1696, 0.8304, 0.7096]], "relaxed_in": "r²SCAN+U+rVV10 (U = 1.7 eV on Mn)", "starting_structure": "a calculated one from the Alexandria database"}, "values": {"filled_shells": {"Cs 5p": {"electrons_per_atom": 6.0, "centre_eV": -7.73, "lower_mark_eV": -7.9, "upper_mark_eV": -7.5}, "Rb 4p": {"electrons_per_atom": 6.0, "centre_eV": -10.02, "lower_mark_eV": -10.5, "upper_mark_eV": -10.0}, "Mn 3d": {"electrons_per_atom": 5.3, "centre_eV": -3.38, "lower_mark_eV": -3.7, "upper_mark_eV": -1.0}, "I 5p": {"electrons_per_atom": 5.7, "centre_eV": -1.15, "lower_mark_eV": -2.5, "upper_mark_eV": -0.4}}, "shares_within_0.3_eV_of_the_valence_band_top_percent": {"I 5p": 90, "Mn 3d": 9, "the rest": 2}, "shares_within_0.3_eV_of_the_conduction_band_bottom_percent": {"Mn 3d": 78, "I 5p": 4, "the rest": 18}, "shares_of_the_highest_filled_state_percent": {"I 5p": 90, "Mn 3d": 9, "the rest": 1}, "shares_of_the_lowest_empty_state_percent": {"Mn 3d": 41, "I 5p": 2, "the rest": 57}}, "ground_state": {"method": "r²SCAN+U+rVV10", "program": "our DFT code", "energy_above_hull_meV_per_atom": 75, "magnetic_order": "antiferromagnetic"}, "notes_on_the_results": {"notes": ["The highest energy at which Cs 5p holds most of the states is −7.47 eV, and the next band begins 3.70 eV above that. The highest energy at which Rb 4p holds most of the states is −9.97 eV, and the next band begins 2.10 eV above that.", "The remaining notes are on the crystal's structure and ground state.", "The ground state's band edges weren't searched for again with spin–orbit coupling, so its gap with that may be too wide."]}, "run_times": {"this_property": ["Our DFT code, r²SCAN+U+rVV10 single point with density of states (28 atoms, 3×3×3 k-mesh, 140-point k-mesh for the density of states, spin-polarised): 11 min on 16 vCPUs (Intel Xeon)."]}}